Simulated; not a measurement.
{"material": "amorphous Ta₅₀Cu₅₀", "nominal_atomic_percent": {"Cu": 50, "Ta": 50}, "how_its_cells_were_made": "The learned potential PET-MAD-S 1.6 cooled 6 melts of about 100 atoms (starting temperature 2200 to 2400 K) at 17 to 19 K/ps, with its pressure corrected to DFT's, to 45% of their starting temperature, and then to 300 K in a few ps. VASP, in r²SCAN at one k-point, without spin, then relaxed each glass's atoms and volume at 0 K. So fast a quench leaves more disorder than a real glass has, and the composition may really crystallise or unmix.", "cell": "Number 2 of 6. One cell's values scatter about the glass's.", "atoms_in_the_cell": {"Cu": 50, "Ta": 50}, "structure": {"method": "A learned potential's quench, relaxed in r²SCAN by VASP.", "cubic_cell_side_angstrom": 11.48, "positions_angstrom": {"Cu": [[3.7, 7.35, 5.22], [8.04, 0.57, 3.82], [1.57, 10.47, 4.25], [7.32, 4.56, 1.13], [1.9, 3.7, 9.08], [8.38, 5.05, 10.36], [1.34, 3.8, 0.19], [3.0, 10.23, 8.2], [4.48, 1.11, 11.36], [8.48, 6.81, 0.76], [3.86, 7.91, 10.3], [6.02, 10.35, 3.47], [4.81, 4.48, 2.64], [3.43, 7.73, 7.86], [11.01, 9.61, 5.12], [3.71, 0.27, 3.72], [0.36, 9.32, 2.41], [2.38, 5.56, 1.69], [6.26, 11.06, 0.01], [6.45, 6.36, 2.38], [3.56, 9.26, 3.31], [5.95, 8.12, 4.23], [1.12, 11.13, 9.92], [3.28, 10.29, 10.8], [9.25, 2.51, 10.79], [9.77, 9.11, 1.23], [8.77, 0.16, 11.21], [5.87, 0.88, 4.88], [7.88, 10.63, 1.87], [9.36, 10.45, 6.97], [2.14, 1.47, 11.26], [3.26, 0.98, 9.18], [5.99, 3.02, 6.42], [3.5, 2.72, 7.47], [10.18, 7.87, 3.67], [1.03, 1.65, 8.08], [0.45, 10.54, 7.6], [6.12, 4.24, 10.46], [3.71, 3.39, 10.79], [5.59, 2.97, 0.99], [6.87, 1.82, 10.74], [11.01, 11.22, 0.37], [5.34, 2.61, 8.97], [7.89, 8.28, 2.7], [0.46, 9.05, 11.45], [8.7, 9.78, 4.41], [4.37, 10.73, 1.52], [4.13, 6.91, 2.88], [0.11, 1.93, 10.33], [5.78, 1.02, 2.32]], "Ta": [[1.41, 7.41, 3.68], [0.49, 4.4, 2.89], [8.05, 3.05, 8.55], [9.96, 4.46, 1.01], [9.99, 2.82, 4.07], [0.82, 5.91, 7.91], [6.45, 5.19, 7.87], [11.32, 6.88, 1.44], [1.39, 1.65, 3.8], [5.46, 9.58, 9.03], [10.02, 1.0, 8.58], [8.35, 1.88, 1.63], [2.73, 5.01, 4.21], [2.64, 8.16, 1.09], [9.28, 5.76, 7.9], [7.52, 11.4, 8.89], [3.96, 5.52, 9.26], [8.23, 7.23, 5.52], [1.55, 6.16, 10.72], [5.55, 8.53, 1.01], [10.93, 5.71, 5.33], [11.35, 2.05, 1.46], [1.87, 11.26, 1.69], [10.48, 11.45, 3.04], [2.5, 0.52, 6.29], [6.88, 10.12, 6.25], [4.25, 9.88, 5.82], [8.23, 1.45, 6.2], [5.82, 5.5, 4.85], [7.86, 9.16, 11.0], [3.1, 2.62, 1.94], [10.16, 9.91, 9.57], [5.73, 7.56, 6.94], [6.93, 3.16, 3.57], [10.6, 8.14, 7.25], [1.32, 8.5, 9.18], [10.86, 4.34, 9.78], [10.27, 7.16, 10.15], [5.2, 0.57, 7.38], [1.66, 8.53, 6.27], [8.21, 4.35, 5.77], [1.29, 3.38, 5.91], [10.43, 3.3, 7.08], [8.01, 8.4, 8.33], [3.66, 5.2, 6.7], [8.89, 5.53, 3.27], [3.98, 2.72, 4.78], [6.5, 6.93, 10.22], [11.09, 0.73, 5.8], [4.54, 5.82, 0.4]]}}, "density": {"method": "The volume that VASP's r²SCAN gave after the learned potential's quench.", "known_error": "Against 31 measured amorphous metals it was 3% high on average, and its root-mean-square error in a change was 9%.", "g_per_cm3": 13.4}, "resistivity": {"method": "Calculated by the Kubo–Greenwood formula, in r²SCAN without spin, by our plane-wave PAW DFT code, at 500 eV on a shifted 3×3×3 mesh. The formula's delta function is broadened to a half-width of 0.1 eV at 1/e of its height. The conductivity is averaged over the axes. The structure is VASP's relaxed one, with no thermal motion, so the temperature enters only by the Fermi function. Spin–orbit coupling, localisation beyond the cell, and a real sample's impurities, voids and surfaces are left out.", "known_error": "It narrowly missed our bar on 93 measured amorphous metals with under 40% of Mn, Fe and Co. It was about 10% low on average, and the root-mean-square error of the logarithm was 26% (32% among films), against 53% for one constant. By a split made afterwards, the 71 that are based on transition metals give 21% against 28%, with 83% of clearly different pairs in the right order, where our bar is 85%. All ten that measure over 300 µΩ cm came out at 0.4 to 0.7 of that. Only one of the 93 held nitrogen, and none was a boride or phosphide of an early transition metal.", "at_300_k_microohm_cm": 161.0, "at_other_broadenings_microohm_cm": {"0.05 eV": 174.0, "0.2 eV": 149.0, "0.4 eV": 145.0}, "notes_on_the_results": {"cautions": ["Among the checked alloys that were calculated at 100 to 200 µΩ cm, one constant did as well as this method (22%), so a small difference from another such alloy may not be real."]}}, "density_of_states": {"method": "Our sums over the same levels, in r²SCAN without spin, by our plane-wave PAW DFT code, each broadened by exp(−x²/s²) with s = 0.15 eV, and counting both spins.", "known_error": "It wasn't checked against measurements. A measured Sommerfeld coefficient is larger than the bare one, by the electrons' coupling to vibrations and spins.", "at_the_fermi_level_per_ev_and_atom": 0.65}, "run_times": ["r²SCAN ground state and Kubo–Greenwood sums in our DFT code (100 atoms): 362 s on 16 vCPUs (AMD EPYC)."]}